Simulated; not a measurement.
{"formula": "Rb2MgF4", "space_group": "I4/mmm", "property": "surface energy and band edges", "of": {"face": "(1 0 0)", "termination": "Rb2MgF4, with Rb2MgF4 at 2.03 Å beneath it as cut"}, "method": {"name": "r²SCAN on a slab, with HSE06 for the band edges that are marked so", "program": "dft", "known_error": "In our tests on ten faces, ionisation energies were on average 0.4 eV off in HSE06 and 0.8 in r²SCAN, and up to 1.1 and 1.7 too low (MgO), and seven faces' affinities 0.3 and 0.4 eV off on average, and up to 0.9 and 1.2; the surface energy is untested."}, "notes": ["The band edges are the crystal's own, and leave out the face's states in the gap.", "The cut breaks 21.5 Rb–F (2.87 to 2.88 Å) and 3.6 Mg–F (2.03 Å) bonds per nm², for the two new faces together.", "The slab is bare and stoichiometric. A learned potential (PET-OMat) chose its cut and starting positions, from which r²SCAN relaxed it, with its middle held. A reconstruction may have been missed.", "The remaining notes are on the crystal's structure and ground state.", "The gap of a halide in r²SCAN is typically 25 to 35% too narrow, by our tests."], "caution": "Some of these results are doubtful; see the notes after them.", "structure": {"cell": {"a": 4.052, "c": 13.791}, "sites": [["Rb", "4e", 0, 0, 0.3513], ["Mg", "2a", 0, 0, 0], ["F", "4c", 0, 0.5, 0], ["F", "4e", 0, 0, 0.1446]], "relaxed_in": "r²SCAN", "starting_structure": "a calculated one from the Materials Project", "slab": {"atoms": 63, "thickness_A": 18.2, "surface_cell": {"a": 4.05, "b": 13.79, "gamma": 90.0}}}, "values": {"surface_energy_J_per_m2": 0.46, "ionisation_energy_eV": 7.05, "electron_affinity_eV": -0.26, "ionisation_energy_hse06_eV": 8.12, "electron_affinity_hse06_eV": -0.48, "filled_surface_states_above_valence_top_eV": 0.64, "tensile_surface_stress_averaged_over_directions_N_per_m": 0.8, "outer_atoms_move_out_from_slab_middle_A": {"Mg": -0.14, "F": -0.02, "Rb": -0.01}}, "ground_state": {"method": "r²SCAN", "program": "dft", "energy_above_hull_meV_per_atom": 0, "magnetic_order": "none"}, "notes_on_the_results": {"notes": ["The slab's lowest empty level lies 0.8 eV below the crystal's conduction band. It isn't counted as a state of the face, since it is bound by under 0.7 eV, if at all, and so probably spreads into the vacuum.", "The gap is wider than any in our tests, so the band edges may be off by more than in those."]}, "run_times": {"this_property": ["The learned potential PET-OMat, first guess at the structure, which DFT may not use (7 atoms): 12 s on 4 vCPUs (AMD EPYC).", "The learned potential PET-OMat, screening and relaxations of candidate slabs, 3 runs (at most 128 atoms): from 48 s (1 face) to 5.2 min (13 faces) on 16 vCPUs (AMD EPYC), summing to 7.6 min.", "r²SCAN relaxation in a fixed cell, 2 runs (16 k-points, cell with vacuum, 2 steps): 8 s (14 atoms) and 10 s (21 atoms) on 4 vCPUs (AMD EPYC).", "r²SCAN relaxation in a fixed cell, 4 runs (cell with vacuum): from 21 s (42 atoms, 8 k-points, 4 steps) to 40 s (63 atoms, 6 k-points, 5 steps) on 16 vCPUs (AMD EPYC), summing to 1.9 min.", "r²SCAN single point, 8 runs: from 6 s (7 atoms, 100 k-points) to 49 s (42 atoms, 10 k-points, cell with vacuum) on 4 vCPUs (AMD EPYC), summing to 2.2 min.", "r²SCAN single point, 4 runs (cell with vacuum): from 20 s (42 atoms, 6 k-points) to 27 s (63 atoms, 8 k-points) on 16 vCPUs (AMD EPYC), summing to 93 s.", "r²SCAN single point with band energies, 3 runs (cell with vacuum): from 8 s (21 atoms, 25 k-points, bands at 23 k-points) to 61 s (63 atoms, 8 k-points, bands at 18 k-points) on 16 vCPUs (AMD EPYC), summing to 1.8 min.", "r²SCAN single point with band energies (7 atoms, 75 k-points, bands at 1 k-point): 4 s on 4 vCPUs (AMD EPYC).", "HSE06 single point with band energies (7 atoms, 75 k-points, bands at 3 k-points): 9 s on 16 vCPUs (AMD EPYC).", "HSE06 single point, 3 runs (cell with vacuum): from 9 s (14 atoms, 9 k-points) to 78 s (42 atoms, 6 k-points) on 16 vCPUs (AMD EPYC), summing to 1.8 min.", "Together these used 4.1 vCPU-hours.", "These runs were for 3 cuts of its faces together."]}}